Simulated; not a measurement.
{"formula": "HfTi2NiPd3As4", "space_group": "Pm", "property": "orbital make-up of the electronic states", "method": {"name": "r²SCAN, with Löwdin's projections of the states", "program": "our DFT code", "known_error": "In our tests on 61 crystals, our DFT code and VASP agreed within 0.05 eV on a centre and 1 point on a share nine times in ten, but another choice of orbitals often changes a share by 10 to 60% of itself, and typically moves a centre by 0.1 eV, or by 0.3 for an early metal's d and 0.7 for a metal's p."}, "notes": ["Our DFT code projects the states on free atoms' orbitals, made orthogonal by Löwdin's method, and our own script averages over energy, so counts and shares are approximate.", "A shell's centre is the mean energy of the middle 80% of its filled states, over all its element's atoms, and its marks are the means around their 10% and 90% points. Its count includes its share of the bonds, so a formally empty shell has one too.", "Energies are from the Fermi level, and states are counted down to −12 eV, or −17 for Hf 5d, Ti 3d, As 4s and As 4p. A shell may have gaps between its marks, so its centre is a mean and needn't be a level. Weight in a distant band can pull a mark far out, and the centre too.", "Densities of states are of both spins, and are converged to about 5%, except beside narrow peaks and in dips. Those at the Fermi level are averaged over about 0.1 eV, so beside a steep edge they take in its tail.", "The rest of the states lies in shells that aren't named, such as most elements' outer s, or in no orbital, as between the atoms. Most metals' empty p shells aren't projected on, so their neighbours' counts and shares take in part of that weight.", "These states are calculated without spin–orbit coupling, which would split Hf 5d."], "caution": "The crystal's structure or ground state is in some doubt; see the notes after the results.", "values": {"filled_shells": {"Hf 5d": {"electrons_per_atom": 3.1, "centre_eV": -3.31, "lower_mark_eV": null, "upper_mark_eV": -0.8}, "Ti 3d": {"electrons_per_atom": 2.9, "centre_eV": -2.23, "lower_mark_eV": -6.0, "upper_mark_eV": -0.6}, "Ni 3d": {"electrons_per_atom": 8.9, "centre_eV": -2.11, "lower_mark_eV": -4.0, "upper_mark_eV": -0.9}, "Pd 4d": {"electrons_per_atom": 9.1, "centre_eV": -3.98, "lower_mark_eV": -5.8, "upper_mark_eV": -1.8}, "As 4s": {"electrons_per_atom": 1.6, "centre_eV": -12.13, "lower_mark_eV": -13.0, "upper_mark_eV": -7.3}, "As 4p": {"electrons_per_atom": 3.8, "centre_eV": -4.26, "lower_mark_eV": -6.5, "upper_mark_eV": -1.2}}, "states_at_the_fermi_level_per_eV_per_atom": 0.15, "mean_states_per_eV_per_atom_in_ranges_from_the_fermi_level": {"−1.5 to 0 eV": 0.56, "−0.3 to 0 eV": 0.16, "0 to 0.3 eV": 0.47, "0 to 1.5 eV": 0.74}, "shares_at_the_fermi_level_percent": {"Ti 3d": 48, "As 4p": 16, "Pd 4d": 11, "Ni 3d": 11, "Hf 5d": 9, "As 4s": 1, "the rest": 4}, "states_at_the_fermi_level_per_eV_per_atom_of_its_element": {"Hf 5d": 0.15, "Ti 3d": 0.39, "Ni 3d": 0.17, "Pd 4d": 0.062, "As 4s": 0.004, "As 4p": 0.067}}, "structure": {"cell": {"a": 6.408, "b": 3.819, "c": 7.434, "beta": 90.05}, "sites": [["Hf", "1a", 0, 0, 0], ["Ti", "1b", 0.0786, 0.5, 0.6195], ["Ti", "1b", 0.5673, 0.5, 0.4885], ["Ni", "1b", 0.1683, 0.5, 0.2531], ["Pd", "1a", 0.3796, 0, 0.7382], ["Pd", "1a", 0.9145, 0, 0.3695], ["Pd", "1b", 0.6758, 0.5, 0.8728], ["As", "1a", 0.3096, 0, 0.4027], ["As", "1a", 0.7918, 0, 0.678], ["As", "1b", 0.2828, 0.5, 0.9449], ["As", "1b", 0.7606, 0.5, 0.1943]], "relaxed_in": "r²SCAN", "starting_structure": "a calculated one from the Open Quantum Materials Database"}, "ground_state": {"method": "r²SCAN", "program": "our DFT code", "energy_above_hull_meV_per_atom": 32, "magnetic_order": "none"}, "notes_on_the_results": {"notes": ["Part of Hf 5d lies far down, among the s bands, which pull its lower mark down to −8.7 eV, so that isn't given as a value.", "Within 1.5 eV of the Fermi level the density of states, per eV and atom and averaged over about 0.1 eV, is highest (1.04) at +1.25 eV. Within 1.5 eV of the Fermi level it is lowest (0.13) at −0.05 eV.", "The remaining notes are on the crystal's structure and ground state.", "The ground state's bands, in r²SCAN, touch or overlap only slightly, and that functional can close a real gap."]}, "run_times": {"this_property": ["Our DFT code, r²SCAN single point with density of states (11 atoms, 270 k-points, 1,530-point k-mesh for the density of states): 74 s on 16 vCPUs (AMD EPYC)."]}}